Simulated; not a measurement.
{"formula": "SrAuBi3", "space_group": "Pmn2_1", "property": "relaxed structure and formation energy", "method": {"name": "r²SCAN+rVV10", "program": "our DFT code"}, "notes": ["A learned potential took the relaxation's first steps, and DFT finished it. No distortion of lower symmetry was looked for, except any that an order of spins or orbitals brings, so the crystal may be unstable against one.", "The values with spin–orbit coupling rest on a further run, with no atom moved. All the others leave it out. In our tests on six compounds, our DFT code and VASP differed by 0.01 eV per atom on average in the coupling's effect on the formation energy.", "The hull is built from a list of measured and predicted phases of these elements, in the same method. Most of those were relaxed by a learned potential and then loosely by DFT, which in a few left the potential's cell as it was.", "In our tests the cohesive energies of 22 transition metals missed by 0.4 eV per atom on average, and a compound carries its elements' errors in proportion.", "Without spin–orbit coupling, which lowers free atoms of Tl, Pb, Bi and Po, the cohesive energy is too high.", "The states at the Fermi level are averaged over about 0.1 eV.", "A label such as Bi1 counts that element's sites, in the structure's order.", "The formation energy is relative to fcc Sr (ferromagnetic in r²SCAN+rVV10, unlike the real metal; the moments lower that metal by about 8 meV per Sr atom), fcc Au and rhombohedral Bi.", "Our list of phases has no other structure of this formula, so none was compared."], "structure": {"cell": {"a": 6.69, "b": 7.032, "c": 6.657}, "sites": [["Sr", "2a", 0, 0.2485, 0], ["Au", "2a", 0, 0.889, 0.3442], ["Bi", "2a", 0, 0.5929, 0.6334], ["Bi", "4b", 0.2475, 0.2062, 0.495]], "relaxed_in": "r²SCAN+rVV10", "before_relaxation": {"source": "a calculated one from the Alexandria database", "space_group": "Pmn2_1", "cell": {"a": 6.787, "b": 7.123, "c": 6.773}, "sites": [["Sr", "2a", 0, 0.2447, 0], ["Au", "2a", 0, 0.8955, 0.3473], ["Bi", "2a", 0, 0.5969, 0.6365], ["Bi", "4b", 0.2481, 0.2108, 0.4996]]}}, "values": {"formation_energy_eV_per_atom": -0.378, "energy_above_hull_meV_per_atom": 120, "cohesive_energy_eV_per_atom": 3.06, "band_gap_eV": 0.0, "states_at_fermi_level_per_eV_per_atom": 0.32, "unenhanced_sommerfeld_coefficient_mJ_per_K2_per_mol_of_atoms": 0.76, "density_g_per_cm3": 9.67, "volume_Å3_per_atom": 31.32, "magnetic_order": "none", "formation_energy_with_spin_orbit_eV_per_atom": -0.366, "band_gap_with_spin_orbit_eV": 0.0, "states_at_fermi_level_with_spin_orbit_per_eV_per_atom": 0.36, "dimensions_of_bonding": 3, "is_polar": true, "nearest_neighbours_Å": {"Au–Bi": 2.84, "Sr–Au": 3.41}, "neighbours": {"Sr": "3 Au (1 at 3.41 and 2 at 3.63 Å) and 11 Bi at 3.44 to 4.19 Å [1 more Bi at 4.86 Å]", "Au": "5 Bi (1 at 2.84 and 4 at 2.95 Å) and 3 Sr (1 at 3.41 and 2 at 3.63 Å)", "Bi1": "1 Au at 2.84 Å, 4 Bi (2 at 3.26 and 2 at 3.31 Å) and 3 Sr (1 at 3.44 and 2 at 3.64 Å)", "Bi2": "2 Au at 2.95 Å (115° apart), 4 Bi (1 at 3.26, 2 at 3.31 and 1 at 3.38 Å) and 4 Sr at 3.62 to 4.19 Å"}, "lowest_mixture_of_other_formulas": [{"formula": "SrAuBi", "space_group": "P6_3/mmc", "share_of_atoms": 0.6, "formation_energy_eV_per_atom": -0.83}, {"formula": "Bi", "share_of_atoms": 0.4}], "energy_above_that_mixture_meV_per_atom": 120}, "notes_on_the_results": {"notes": ["No moments survive from a start with parallel spins."], "on_the_method": {"known_error": "On compounds with a large volume per atom in our tests, it missed measured formation enthalpies by 0.06 eV per atom and volumes by 1.7% on average. Its competing phases and elements may have used any of our builds. Put on one zero, their energies agreed within 0.13 meV per atom in nine of ten, but about one magnetic run in fifty ended in another state."}}, "run_times": {"relaxation_and_ground_state": ["The learned potential PET-MAD, first guess at the structure, which DFT may not use (10 atoms): 18 s on 4 vCPUs (AMD EPYC).", "Our DFT code, r²SCAN+rVV10 single point, 2 runs (10 atoms): 23 s (120 k-points, light settings) and 24 s (36 k-points, spin-polarised) on 4 vCPUs (Intel Xeon).", "Our DFT code, r²SCAN+rVV10 single point, 2 runs (10 atoms): 9 s (120 k-points, spin-polarised, light settings) and 13 s (300 k-points) on 16 vCPUs (AMD EPYC).", "Our DFT code, r²SCAN+rVV10 relaxation (10 atoms, 128 k-points, 5 steps): 16 s on 16 vCPUs (AMD EPYC).", "Our DFT code, r²SCAN+rVV10 single point with band energies (10 atoms, 150 k-points, bands at 158 k-points): 32 s on 16 vCPUs (Intel Xeon).", "Our DFT code, r²SCAN+rVV10 single point with density of states (10 atoms, 54 k-points, 432-point k-mesh for the density of states): 14 s on 16 vCPUs (AMD EPYC).", "Our DFT code, r²SCAN+rVV10+SOC single point with density of states (10 atoms, 54 k-points, 432-point k-mesh for the density of states): 41 s on 16 vCPUs (AMD EPYC).", "Together these used 38 vCPU-minutes."]}}